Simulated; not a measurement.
{"property": "energy of a planar fault", "host": "Si", "host_structure": "diamond-cubic", "fault": "coherent twin boundary on (1 1 1)", "condition": "−2% of biaxial strain", "series": ["The coherent twin boundary on (1 1 1) in diamond-cubic Si, by biaxial strain"], "definition": "The energy is the excess over the perfect crystal, for each unit of the fault's area. A negative energy means that the faulted crystal lies below the perfect one. The strain lies in the fault's plane, and the crystal is free along the normal.", "method": "r²SCAN, with plane waves and PAW, in a periodic cell of 44 atoms with no vacuum, and two boundaries in its 70 Å. The stacking defines the structure, so none was searched for. The atoms and the cell relaxed along the normal, keeping the threefold symmetry. The plane waves faded out smoothly about a cutoff of 300 eV, with Gaussian smearing of 0.01 eV, and energies are taken to zero width. It was relaxed on 7×7×1 k-points, and its energy is on 12×12×1. The DFT code's search for lower electronic states ran on each final structure, and included magnetic ones. HSE06, PBEsol and LDA repeated it as single points on r²SCAN's structures, at 300, 300 and 300 eV. The structures were scaled by 0.998 for PBEsol and 0.992 for LDA, which brings the pure host to that functional's own volume. HSE06 took the coarser mesh, and its energies add r²SCAN's change from that to the finer one. TASK gave band edges alone. There is no spin–orbit coupling, and no vibration or temperature. Neighbours are listed out to 2.88 Å, or to 1.22 times the nearest one's distance if that is more.", "known_errors": "Against measured intrinsic, I2 and single Shockley faults in 20 semiconductors, the median error was 10% (6 mJ/m²) in r²SCAN, 11% in HSE06, 18% in PBEsol and 29% in LDA. r²SCAN missed by a factor of 1.7 to 4.6 in ZnO, where it was low, and in GaN, InN, BeO, ZnS and ZnSe, where it was high. Other stackings' energies weren't checked. Cells half as long again moved 14 faults' energies by 1.2 mJ/m² (0.5%) on average, and at most by 9 (2.5%). The effect of strain or of carriers hasn't been checked against measurements.", "fault_energy_mJ_per_m2": {"r2SCAN": 5.4, "HSE06": 6.7, "PBEsol": -6.0, "LDA": -6.5}, "agreement": "The methods disagree on the sign. They span 13.2, or 215% of their mean size.", "band_edges": {"about": "These are one-electron levels of the repeated cell, with no exciton. Each shift is from the perfect crystal's edge, aligned by the atoms' potentials midway between faults, and a narrowing over the gap means that the bands overlap. r²SCAN looked for the edges at the crystal's valleys and along lines of the plane's zone, and the other functionals took its best k-points, which are in the cell's first two reciprocal vectors. A share is a level's within 4 Å of a fault's middle, where 18% of the atoms lie. A level that the fault binds weakly or repels depends on the faults' spacing. A shift away from the gap comes from the repetition, and a lone fault has none. Against 12 measured falls of an exciton's energy at stacking faults, HSE06's narrowing had a median error of 23% (0.03 eV). It was within 15% for six of seven faults in 4H-SiC and 78% too large for the (4,1) fault, and 31 to 52% too small in GaN, ZnO and GaAs. Other boundaries' levels weren't checked. Cells half as long again moved five narrowings by 0.02 eV (14%) on average, and more than doubled 3C-SiC's, which is polar.", "HSE06": {"perfect_gap_eV": 0.95, "narrowing_eV": -0.035, "last_filled_level": {"shift_eV": 0.029, "share_near_a_fault": 0.33, "k_in_the_plane": [0.0, 0.0]}, "first_empty_level": {"shift_eV": 0.063, "share_near_a_fault": 0.12, "k_in_the_plane": [0.425, 0.0]}}, "r2SCAN": {"perfect_gap_eV": 0.583, "narrowing_eV": -0.038, "last_filled_level": {"shift_eV": 0.027, "share_near_a_fault": 0.32, "k_in_the_plane": [0.0, 0.0]}, "first_empty_level": {"shift_eV": 0.065, "share_near_a_fault": 0.12, "k_in_the_plane": [0.425, 0.0]}}, "TASK": {"perfect_gap_eV": 0.805, "narrowing_eV": -0.045, "last_filled_level": {"shift_eV": 0.027, "share_near_a_fault": 0.3, "k_in_the_plane": [0.0, 0.0]}, "first_empty_level": {"shift_eV": 0.072, "share_near_a_fault": 0.1, "k_in_the_plane": [0.425, 0.0]}}, "agreement_on_the_narrowing": "The methods agree on the sign. They span 0.01, or 25% of their mean size."}, "at_the_fault_r2SCAN": {"energy_for_each_cell_of_the_plane_meV": 4.1, "area_of_that_cell_ang2": 12.33, "on_the_coarser_mesh_mJ_per_m2": 6.2, "expansion_along_the_normal_ang": 0.01, "layers_by_cubic_or_hexagonal_stacking": "ccccchcccccccccchccccc", "nearest_inequivalent_atoms": [{"element": "Si", "height_ang": -5.17, "stacking": "cubic", "neighbours_ang": "3 Si at 2.326, 1 Si at 2.354", "bader_charge_e": 0.0}, {"element": "Si", "height_ang": -4.36, "stacking": "cubic", "neighbours_ang": "3 Si at 2.326, 1 Si at 2.352", "bader_charge_e": 0.0}, {"element": "Si", "height_ang": -2.0, "stacking": "cubic", "neighbours_ang": "3 Si at 2.327, 1 Si at 2.352", "bader_charge_e": 0.01}, {"element": "Si", "height_ang": -1.18, "stacking": "hexagonal", "neighbours_ang": "3 Si at 2.327, 1 Si at 2.370", "bader_charge_e": -0.02}]}, "perfect_crystal_r2SCAN": {"space_group": "Fd-3m (227)", "unstrained_cell_to_which_the_indices_refer": {"a_ang": 5.444, "b_ang": 5.444, "c_ang": 5.444, "alpha": 90.0, "beta": 90.0, "gamma": 90.0}, "bulk_modulus_at_fixed_shape_and_sites_GPa": 97, "unstrained_gap_eV": 0.77, "stress_xx_yy_zz_GPa_tension_positive": [-4.9, -4.9, 0.0], "atoms": [{"element": "Si", "neighbours_ang": "3 Si at 2.326, 1 Si at 2.354", "bader_charge_e": 0.0}]}, "structure_r2SCAN": {"space_group": "P6_3/mmc (194)", "cell_ang": [[3.773, 0.0, 0.0], [1.886, 3.267, 0.0], [0.0, 0.0, 69.782]], "atoms_ang": ["Si 0.000 0.000 -0.010", "Si 0.000 0.000 2.344", "Si 3.773 2.178 3.161", "Si 3.773 2.178 5.515", "Si 1.886 1.089 6.332", "Si 1.886 1.089 8.686", "Si 0.000 0.000 9.502", "Si 0.000 0.000 11.856", "Si 3.773 2.178 12.672", "Si 3.773 2.178 15.024", "Si 1.886 1.089 15.842", "Si 1.886 1.089 18.212", "Si 3.773 2.178 19.030", "Si 3.773 2.178 21.382", "Si 0.000 0.000 22.198", "Si 0.000 0.000 24.552", "Si 1.886 1.089 25.368", "Si 1.886 1.089 27.723", "Si 3.773 2.178 28.539", "Si 3.773 2.178 30.894", "Si 0.000 0.000 31.710", "Si 0.000 0.000 34.064", "Si 1.886 1.089 34.881", "Si 1.886 1.089 37.235", "Si 3.773 2.178 38.052", "Si 3.773 2.178 40.406", "Si 0.000 0.000 41.223", "Si 0.000 0.000 43.577", "Si 1.886 1.089 44.393", "Si 1.886 1.089 46.747", "Si 3.773 2.178 47.563", "Si 3.773 2.178 49.915", "Si 0.000 0.000 50.733", "Si 0.000 0.000 53.103", "Si 3.773 2.178 53.921", "Si 3.773 2.178 56.273", "Si 1.886 1.089 57.089", "Si 1.886 1.089 59.443", "Si 0.000 0.000 60.259", "Si 0.000 0.000 62.614", "Si 3.773 2.178 63.430", "Si 3.773 2.178 65.784", "Si 1.886 1.089 66.601", "Si 1.886 1.089 68.955"]}, "run_times": ["r²SCAN relaxation of the perfect crystal, in the DFT code (2 atoms): 6 s on 8 vCPUs (AMD EPYC).", "r²SCAN relaxation of a fault, with single points of it and of the perfect crystal, in the DFT code (44 atoms): 106 s on 16 vCPUs (AMD EPYC).", "HSE06 single points on r²SCAN's structures, in the DFT code (44 atoms): 32 s on one H200.", "PBEsol search for the perfect crystal's volume, in the DFT code (2 atoms): 4 s on 8 vCPUs (AMD EPYC).", "PBEsol single points on r²SCAN's structures, in the DFT code (44 atoms): 58 s on 16 vCPUs (AMD EPYC).", "LDA search for the perfect crystal's volume, in the DFT code (2 atoms): 4 s on 8 vCPUs (AMD EPYC).", "LDA single points on r²SCAN's structures, in the DFT code (44 atoms): 47 s on 16 vCPUs (AMD EPYC).", "TASK single points on r²SCAN's structures, in the DFT code (44 atoms): 173 s on 16 vCPUs (AMD EPYC)."]}